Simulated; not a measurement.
{"material": "amorphous SiO₂/largely crystalline HfO₂ with an oxide layer of 75% Nd and 25% Sr", "family": "dipole layers between amorphous silica and largely crystalline hafnia", "design": {"dopant": "Nd", "codopant": "Sr", "share": 25}, "added_cations_1e14_per_cm2": {"Nd": 5.44, "Sr": 1.81}, "method": "Learned potentials made this structure. NEP89 quenched the two films, and PET-MAD relaxed them, and then, with every mass set to 25 u, melted the middle of the stack at 5000 K, held it at 3200 K for 4.5 ps, cooled it to 1400 K in 9 ps and then to 100 K, and relaxed it. r²SCAN in our DFT code at 500 eV (PAW, Γ point, dipole correction) then relaxed it for up to 12 steps, towards 0.12 eV/Å. Atoms tagged 0 stayed where the potentials put them, and those tagged 2 moved as one body. The undoped stacks' and crystalline oxides' values were calculated beforehand in our DFT code, with the same PAW files. A threshold shift is the vacuum step of a blank, which is the same stack with a layer of HfO₂, less this stack's. The learned potential is poor for open 4f shells, so it melted La in place of Nd, and only the DFT relaxation tells the two apart. There Nd is trivalent, with its 4f electrons held in the core, so their levels are left out of the gap.", "check_against_measurements": "This method missed its check: for six elements, differences between mean shifts were 0.32 V off, where 0.25 was allowed and predicting no change gives 0.44. That supports a large change's direction, and not its size. The other quantities are unchecked. No measured shift was compared for Nd. Measured with Sr alone, in other stacks: the most negative of five caps of unknown dose (Kirsch et al., Applied Physics Letters, 2008), whose shifts were 0.25 to 0.6 V in size (Sivasubramani et al., VLSI Symposium 2007).", "limits": "There is no silicon channel, gate metal or fixed charge, and the layer was put at the interface by hand. The potentials have no explicit long-range electrostatics. PET-MAD's energies favour large dipoles more than r²SCAN's do, so it probably exaggerates differences between layers. The slab's free faces can set its gap. The melt's height is fixed by an assumed volume for each oxide, which the added thickness mostly repeats.", "note": "This is one small glass. Its step scatters from glass to glass by 0.6 to 1.2 V, depending on the layer, so only the mean of many is a prediction. A state's shares are as our DFT code divides it among the atoms, and another division would give other shares.", "caution": "Some of these results are doubtful; see the notes after them.", "zero_of_the_shifts": "The blank only adds HfO₂ to HfO₂, which should shift nothing, yet its vacuum step lies 0.26 ± 0.05 V from that of the stack with no layer, for an unknown cause. So the zero of these shifts is unsure by about that much, and those from the blank were mostly more negative than the measured ones.", "threshold_shift_of_all_cells_V": {"mean": -0.916, "standard_error": 0.079, "cells": 127, "mean_from_the_stack_with_no_layer": -0.652}, "r2SCAN": {"vacuum_step_hafnia_less_silica_eV": -0.637, "slab_gap_eV": 4.241, "highest_filled_state_shares": {"Si": 0.0, "O": 0.94, "Hf": 0.03, "Sr": 0.01, "Nd": 0.01}, "lowest_empty_state_shares": {"Si": 0.12, "O": 0.6, "Hf": 0.17, "Sr": 0.01, "Nd": 0.1}, "threshold_shift_V": -1.158, "largest_force_left_eV_per_angstrom": 0.083, "dopants": {"Nd": {"effective_coordination_number": 4.91, "oxygen_bond_angstrom": 2.368, "share_of_its_oxygens_on_Si": 0.54, "share_of_its_oxygens_on_Hf": 0.5}, "Sr": {"effective_coordination_number": 5.77, "oxygen_bond_angstrom": 2.565, "share_of_its_oxygens_on_Si": 0.5, "share_of_its_oxygens_on_Hf": 0.5}}, "Si_O_Si_bridges": 40, "oxygens_on_one_Si": 16, "O_O_bonds": 0}, "structure_from_the_learned_potentials": {"cell_angstrom": [10.5, 10.5, 29.0], "elements": "Si O O Si O O Si O O O O O O O O O O O Si Si O Si O O O O Si Si O O Si O O Si Si O Si O Si Si O O O O Si Si O O O O O O O Si Si O O O Si Si Si O O Si O O O Si O O O Si O O O O Hf O O O O Hf O O O O Hf O O O O O O Hf O Hf O O Hf O O O O Hf Hf Hf Hf Hf O Hf Hf Hf Hf O Hf Hf Hf O Hf O O O O Hf O Hf O O O O O O O O O O Hf O O Hf O Hf O O O O Sr Sr Nd O O O Nd O O O O Nd O Nd O Nd Nd", "tags": "0010011010001101100100001001101110110010011110000110110111001001011101011112112111121122221212222122122211212111212211221112211122121222112221121111111111111111111", "positions_angstrom": [[9.808, 4.388, 6.009], [6.827, 3.411, 7.803], [7.846, 2.107, 11.745], [0.954, 9.727, 6.457], [6.502, 7.398, 5.461], [6.455, 4.175, 10.38], [2.97, 4.502, 9.245], [2.878, 5.903, 8.365], [8.274, 7.446, 9.816], [0.759, 0.532, 5.471], [5.803, 4.938, 6.013], [9.678, 7.114, 7.465], [4.128, 6.983, 12.547], [3.815, 9.326, 11.22], [9.866, 4.404, 7.624], [4.862, 7.118, 9.994], [10.272, 2.099, 15.691], [4.779, 7.23, 7.298], [6.358, 0.833, 6.445], [10.298, 9.922, 10.723], [8.28, 4.0, 5.615], [10.03, 7.358, 5.902], [0.396, 3.266, 5.517], [7.738, 0.859, 7.344], [5.864, 1.929, 9.951], [0.888, 8.255, 5.776], [6.811, 3.658, 6.207], [9.612, 7.006, 10.615], [2.928, 8.406, 9.027], [4.859, 0.7, 7.161], [10.431, 4.309, 9.144], [6.22, 8.394, 11.985], [0.064, 2.278, 12.476], [3.263, 0.778, 7.595], [5.807, 3.339, 9.06], [3.24, 4.601, 10.811], [3.914, 7.117, 8.641], [10.159, 9.804, 7.479], [3.847, 0.828, 14.807], [6.037, 6.415, 6.656], [4.265, 3.652, 8.622], [5.244, 0.158, 14.309], [9.621, 3.334, 10.186], [1.488, 3.816, 9.063], [6.369, 2.747, 11.298], [0.844, 1.93, 6.322], [7.196, 6.24, 7.815], [6.655, 10.052, 5.464], [10.175, 5.834, 5.335], [1.395, 10.298, 10.579], [8.817, 4.266, 12.657], [2.39, 1.992, 6.885], [0.031, 8.308, 10.521], [2.827, 9.738, 9.981], [7.415, 8.677, 5.858], [9.658, 10.139, 12.197], [10.311, 5.77, 9.858], [3.301, 0.606, 9.207], [9.21, 0.554, 7.991], [8.287, 7.394, 8.233], [8.835, 2.425, 16.418], [6.299, 2.237, 5.6], [8.869, 8.301, 5.214], [4.76, 7.982, 11.428], [10.222, 1.77, 7.521], [9.822, 6.025, 14.58], [8.448, 1.134, 17.418], [9.299, 2.949, 11.755], [7.6, 8.695, 7.5], [9.317, 0.219, 9.62], [2.43, 9.941, 7.125], [9.816, 5.519, 13.055], [8.275, 9.88, 15.045], [3.509, 7.298, 15.827], [6.259, 8.193, 20.243], [6.279, 8.995, 23.775], [5.802, 3.312, 16.141], [6.328, 4.869, 20.142], [2.781, 8.998, 23.777], [2.601, 4.618, 14.388], [8.0, 9.298, 18.367], [2.298, 8.763, 16.748], [1.255, 4.443, 18.155], [4.526, 6.592, 21.773], [6.353, 3.55, 18.044], [6.43, 8.068, 16.321], [4.524, 2.594, 23.349], [9.777, 6.556, 23.734], [1.028, 9.317, 21.964], [2.778, 3.743, 23.786], [3.037, 10.402, 15.879], [6.275, 1.301, 23.72], [4.85, 6.427, 18.513], [2.778, 10.432, 22.243], [1.02, 1.346, 21.764], [6.28, 10.432, 22.247], [4.524, 1.342, 21.763], [4.192, 4.532, 17.077], [9.779, 10.436, 22.25], [9.779, 9.0, 23.781], [9.837, 5.142, 20.082], [4.529, 9.315, 21.958], [8.028, 1.345, 21.767], [4.529, 7.848, 23.353], [1.019, 9.349, 19.674], [8.166, 0.838, 19.452], [1.025, 2.594, 23.354], [4.576, 4.335, 19.123], [6.272, 3.743, 23.776], [1.058, 6.097, 19.332], [8.091, 7.687, 19.745], [8.092, 4.376, 18.996], [8.03, 7.848, 23.354], [4.092, 9.178, 18.367], [6.276, 5.183, 22.253], [2.776, 5.184, 22.259], [5.167, 6.53, 16.514], [0.984, 8.6, 15.17], [1.028, 7.85, 23.359], [9.776, 1.304, 23.724], [8.1, 6.378, 18.28], [2.862, 5.141, 20.109], [5.656, 0.724, 17.385], [9.778, 5.186, 22.26], [8.031, 6.594, 21.772], [4.393, 7.79, 19.841], [9.865, 0.046, 20.149], [6.26, 0.431, 20.074], [8.028, 4.068, 21.967], [8.032, 9.317, 21.961], [7.502, 2.455, 15.445], [2.778, 6.555, 23.73], [8.88, 2.643, 19.603], [2.774, 1.301, 23.715], [1.027, 4.07, 21.972], [6.281, 6.552, 23.724], [4.512, 0.612, 19.083], [10.126, 7.841, 19.722], [4.523, 4.065, 21.961], [8.026, 2.597, 23.354], [9.775, 3.745, 23.786], [7.035, 9.964, 16.688], [2.308, 7.766, 19.745], [1.024, 6.597, 21.776], [2.621, 1.22, 13.747], [6.0, 5.149, 15.267], [6.196, 5.494, 12.733], [0.925, 2.663, 19.781], [2.392, 3.314, 12.454], [8.916, 3.853, 17.191], [2.688, 0.034, 20.14], [3.748, 2.477, 18.953], [2.206, 6.763, 13.826], [5.446, 3.022, 12.55], [9.13, 6.716, 12.136], [0.807, 5.265, 12.522], [1.029, 9.876, 17.815], [7.121, 10.221, 13.049], [4.173, 2.288, 15.524], [2.115, 3.574, 16.323], [1.006, 7.066, 17.458], [0.338, 0.363, 14.216], [9.536, 7.384, 16.399]]}, "structure_after_r2SCAN": {"cell_angstrom": [10.5, 10.5, 29.0], "elements": "Si O O Si O O Si O O O O O O O O O O O Si Si O Si O O O O Si Si O O Si O O Si Si O Si O Si Si O O O O Si Si O O O O O O O Si Si O O O Si Si Si O O Si O O O Si O O O Si O O O O Hf O O O O Hf O O O O Hf O O O O O O Hf O Hf O O Hf O O O O Hf Hf Hf Hf Hf O Hf Hf Hf Hf O Hf Hf Hf O Hf O O O O Hf O Hf O O O O O O O O O O Hf O O Hf O Hf O O O O Sr Sr Nd O O O Nd O O O O Nd O Nd O Nd Nd", "tags": "0010011010001101100100001001101110110010011110000110110111001001011101011112112111121122221212222122122211212111212211221112211122121222112221121111111111111111111", "positions_angstrom": [[9.808, 4.388, 6.009], [6.827, 3.411, 7.803], [7.923, 2.014, 11.618], [0.954, 9.727, 6.457], [6.502, 7.398, 5.461], [6.541, 4.169, 10.339], [2.996, 4.521, 9.252], [2.878, 5.903, 8.365], [8.289, 7.449, 9.811], [0.759, 0.532, 5.471], [5.803, 4.938, 6.013], [9.678, 7.114, 7.465], [4.184, 7.054, 12.422], [3.913, 9.401, 11.142], [9.866, 4.404, 7.624], [4.915, 7.145, 9.932], [10.588, 1.836, 15.292], [4.779, 7.23, 7.298], [6.358, 0.833, 6.445], [10.362, 9.871, 10.612], [8.28, 4.0, 5.615], [10.03, 7.358, 5.902], [0.396, 3.266, 5.517], [7.738, 0.859, 7.344], [5.8, 1.97, 10.042], [0.888, 8.255, 5.776], [6.811, 3.658, 6.207], [9.654, 6.982, 10.556], [2.937, 8.411, 9.008], [4.859, 0.7, 7.161], [10.454, 4.296, 9.123], [6.351, 8.373, 11.785], [0.133, 2.161, 12.266], [3.263, 0.778, 7.595], [5.806, 3.335, 9.076], [3.337, 4.645, 10.794], [3.914, 7.117, 8.641], [10.159, 9.804, 7.479], [4.068, 0.743, 14.247], [6.037, 6.415, 6.656], [4.265, 3.652, 8.622], [5.439, 0.058, 13.758], [9.611, 3.314, 10.103], [1.518, 3.804, 9.108], [6.466, 2.777, 11.337], [0.844, 1.93, 6.322], [7.196, 6.24, 7.815], [6.655, 10.052, 5.464], [10.175, 5.834, 5.335], [1.437, 10.28, 10.512], [8.894, 4.187, 12.584], [2.39, 1.992, 6.885], [0.092, 8.265, 10.394], [2.883, 9.751, 9.945], [7.415, 8.677, 5.858], [9.767, 10.05, 12.085], [10.331, 5.77, 9.769], [3.325, 0.638, 9.193], [9.21, 0.554, 7.991], [8.287, 7.394, 8.233], [9.085, 2.201, 15.85], [6.299, 2.237, 5.6], [8.869, 8.301, 5.214], [4.831, 8.054, 11.35], [10.222, 1.77, 7.521], [10.015, 6.029, 14.425], [8.624, 0.974, 16.877], [9.348, 2.883, 11.667], [7.6, 8.695, 7.5], [9.319, 0.193, 9.598], [2.43, 9.941, 7.125], [9.881, 5.46, 12.95], [8.607, 9.637, 14.688], [3.773, 7.212, 15.278], [6.437, 8.042, 19.589], [6.476, 8.819, 23.128], [6.096, 3.261, 15.251], [6.537, 4.665, 19.472], [2.978, 8.821, 23.13], [2.585, 4.353, 14.078], [8.248, 9.122, 17.821], [2.684, 8.651, 16.241], [1.485, 4.276, 17.597], [4.723, 6.416, 21.125], [6.582, 3.484, 17.226], [6.595, 7.976, 15.794], [4.721, 2.418, 22.702], [9.975, 6.38, 23.086], [1.225, 9.14, 21.316], [2.975, 3.566, 23.139], [3.165, 10.381, 15.314], [6.472, 1.125, 23.072], [5.067, 6.269, 17.907], [2.975, 10.256, 21.596], [1.217, 1.17, 21.117], [6.477, 10.256, 21.6], [4.721, 1.165, 21.116], [4.432, 4.428, 16.366], [9.976, 10.26, 21.602], [9.976, 8.823, 23.134], [10.038, 4.996, 19.435], [4.726, 9.138, 21.31], [8.225, 1.169, 21.12], [4.727, 7.672, 22.706], [1.203, 9.192, 19.03], [8.349, 0.698, 18.89], [1.222, 2.418, 22.706], [4.834, 4.186, 18.379], [6.47, 3.567, 23.129], [1.322, 5.937, 18.721], [8.27, 7.476, 19.146], [8.293, 4.236, 18.269], [8.228, 7.672, 22.707], [4.192, 9.003, 17.748], [6.473, 5.006, 21.605], [2.974, 5.007, 21.612], [5.417, 6.406, 15.931], [1.272, 8.461, 14.602], [1.226, 7.674, 22.711], [9.973, 1.127, 23.077], [8.288, 6.245, 17.634], [3.141, 5.038, 19.467], [5.804, 0.484, 16.851], [9.975, 5.01, 21.613], [8.228, 6.418, 21.124], [4.568, 7.566, 19.265], [10.084, -0.089, 19.513], [6.44, 0.277, 19.467], [8.226, 3.892, 21.319], [8.229, 9.141, 21.314], [7.803, 2.21, 14.804], [2.975, 6.379, 23.083], [9.013, 2.515, 18.999], [2.971, 1.125, 23.067], [1.224, 3.893, 21.324], [6.478, 6.376, 23.077], [4.676, 0.482, 18.499], [10.323, 7.677, 18.963], [4.72, 3.889, 21.314], [8.223, 2.42, 22.706], [9.972, 3.569, 23.139], [7.238, 9.797, 16.21], [2.516, 7.66, 19.284], [1.221, 6.421, 21.129], [2.844, 1.163, 13.202], [6.322, 5.164, 14.64], [6.447, 5.754, 12.292], [0.981, 2.511, 19.147], [2.27, 3.23, 12.193], [9.17, 3.643, 16.564], [2.851, -0.084, 19.481], [3.931, 2.338, 18.217], [2.285, 6.547, 13.576], [5.783, 3.178, 12.697], [9.129, 6.652, 12.048], [0.804, 5.195, 12.258], [1.123, 9.632, 17.132], [7.442, 10.119, 12.77], [4.446, 2.147, 15.002], [2.456, 3.187, 15.94], [1.455, 6.962, 16.915], [0.713, 0.154, 13.886], [9.912, 7.633, 16.079]]}, "notes_on_the_results": {"known_limit": "Where our DFT code holds a lanthanide's 4f shell in the core, it uses pslibrary's PAW files with an added f projector. That projector was set by agreement with VASP, so a repeat in VASP isn't wholly independent. "}, "run_times": ["melt and quench of 2 cells with the learned potential PET-MAD, 64 runs (163 atoms): 2,033 to 6,012 s each on 4 vCPUs (AMD EPYC, Intel Xeon).", "r²SCAN relaxation in our DFT code, 127 runs (163 atoms): 137 to 803 s each on 16 vCPUs (AMD EPYC, Intel Xeon).", "HSE06 single point in our DFT code, 4 runs (163 atoms): 498 to 912 s each on 16 vCPUs (AMD EPYC, Intel Xeon)."]}